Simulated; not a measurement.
{"property": "binding energies and charge levels of a defect pair", "host": "monoclinic HfO₂", "formula": "HfO2", "space_group": "P2_1/c", "defect": "Zr on a site of Hf next to an interstitial O", "symbol": "Zr_Hf–O_i", "method": "The defects' values and the gaps are calculated by DFT, and not measured. The main ones are the hybrid HSE06's, with PBE0's and r²SCAN's beside them where those were obtained. The program is the DFT code, a plane-wave PAW code, at 420 eV, with one mean-value k-point in each supercell. In every functional the cell is held at r²SCAN's lattice, and the host's sites and the distances between them are r²SCAN's. At each charge r²SCAN relaxed many starts in the small cell (sites, bonds made or broken, spins and random moves), and the best of those in the main cell. HSE06 then relaxed the best few at the charges that might be stable, with further starts where a carrier might settle on one atom. PBE0, whose gap is wider, relaxed HSE06's lowest states again. Charged cells have Kumagai and Oba's correction (Phys. Rev. B 89, 195205), by our own code, with the static permittivity. Band edges are the perfect crystal's in the same functional, a hybrid's from a coarse mesh plus r²SCAN's change to a fine one, and they aren't shifted to the measured gap. As a check of the size, r²SCAN's lowest structures were relaxed again in the large cell. There is no spin–orbit coupling, dispersion term or vibrational energy. Each run's spin is collinear and fixed. Open shells with no net spin were tried only on dangling bonds in a covalent crystal, or where some moments had turned over by themselves. Holes on separate anions were mostly tried only with parallel spins, so their net spin is undecided.", "known_error": "Against 60 measured levels of pairs, most of them in Si and none a deep one in an oxide, this method's HSE06 missed by 0.09 eV on average and by at most 0.42, so close levels or spins may be in the wrong order, and 14 of the 60 came out metastable or at or beyond a band's edge. Against 18 measured binding energies HSE06 missed by 0.21 eV on average and by at most 0.74, nearly always binding too strongly. Other functionals' values weren't checked against measurements. Levels in wide-gap oxides and nitrides are probably less sure, since they move with the share of exact exchange. The large cell moved about 95% of r²SCAN's levels and bindings by 0.09 eV or less, though it tends to move a layered host's further. Searching 61 defects again, with three times the random moves, found a lower state in HSE06 for 5 of them, by 0.2 to 0.5 eV, and at 7 of 183 stable charges.", "definitions": "The two parts are nearest neighbours of their kinds of site, and an interstitial lies beside its partner or on an atom beside it. A binding energy is the separate parts' energy less the pair's, so it's positive where they attract. At a fixed charge the parts share it in the cheapest way that their counted states allow, which may leave a hole (h⁺) or an electron (e⁻) to the crystal. At a given Fermi level each has its own stable charge, and electrons come and go at that level. A neutral defect is the lowest of its neutral state and its charged ones with their carriers given to the crystal, at the band's edge or self-trapped. Each charge has the lowest sites, shape and spin that were found for it, so a level may join states on unlike sites. Levels are thermodynamic. Stable charges, structures and unlabelled values are HSE06's. A level at or just beyond an edge is of a localised state, and may lie inside the real gap, above all where HSE06's is too narrow. Another functional's values are for the same charges, from its own valence band, and may lie outside its own gap. They're left out where no such state was obtained in it, or its lowest isn't counted. A state isn't counted if a carrier has over 30% of its weight spread on the far half of the atoms, so shallow, hydrogen-like levels are missing, and such a donor or acceptor shows as charged across the gap. Nor is one in which the host breaks down at an extreme charge, by joining its anions with more holes than the parts bring or by further atoms leaving their sites, though most that have a milder charge's shape do count, as do most pairs with v_O at +2. Such states weren't searched in full. A state's energy is its cell's less the perfect cell's, with its electrons exchanged at the valence band's top and no reservoir for its atoms. Its nearest atoms are in Å from its middle. An atom's moment is the spin in its share of the cell, which can be a neighbour's dangling bond's. A small v is a vacancy.", "band_gap_eV": {"HSE06": 5.69, "PBE0": 6.45, "r2SCAN": 4.59}, "binding_energies": {"at_fixed_charge": [{"reaction": "Zr_Hf(0) + O_i(+2) → Zr_Hf–O_i(+2)", "binding_eV": {"HSE06": 0.04, "PBE0": 0.04, "r2SCAN": 0.04, "r2SCAN_in_the_large_cell": 0.02}}, {"reaction": "Zr_Hf(0) + O_i(0) → Zr_Hf–O_i(0)", "binding_eV": {"HSE06": 0.06, "PBE0": 0.06, "r2SCAN": 0.06, "r2SCAN_in_the_large_cell": 0.06}}, {"reaction": "Zr_Hf(0) + O_i(-2) → Zr_Hf–O_i(-2)", "binding_eV": {"HSE06": 0.07, "PBE0": 0.07, "r2SCAN": 0.09, "r2SCAN_in_the_large_cell": 0.1}}], "by_fermi_level_in_HSE06": [{"fermi_level": "the host's own trapped hole's", "reaction": "Zr_Hf(0) + O_i(+2) → Zr_Hf–O_i(+2)", "binding_eV": {"HSE06": 0.04}}, {"fermi_level": "mid-gap", "reaction": "Zr_Hf(0) + O_i(-2) → Zr_Hf–O_i(-2)", "binding_eV": {"HSE06": 0.07}}, {"fermi_level": "the conduction band's bottom", "reaction": "Zr_Hf(-1) + O_i(-2) → Zr_Hf–O_i(-2) + e⁻", "binding_eV": {"HSE06": -0.04}}], "between_neutral_defects_in_HSE06": {"binding_eV": {"HSE06": 0.06}, "with_their_carriers_in_the_crystal": []}}, "stable_charges_in_HSE06": [2, 0, -2], "charge_transition_levels": [{"transition": "(+2/0)", "above_valence_band_eV": {"HSE06": 0.89, "PBE0": 1.27, "r2SCAN": 0.14, "r2SCAN_in_the_large_cell": 0.14}, "below_conduction_band_in_HSE06_eV": 4.79}, {"transition": "(0/-2)", "above_valence_band_eV": {"HSE06": 2.47, "PBE0": 2.86, "r2SCAN": 1.64, "r2SCAN_in_the_large_cell": 1.64}, "below_conduction_band_in_HSE06_eV": 3.21}], "levels_of_metastable_charges_between": [{"transition": "(+2/+1)", "above_valence_band_eV": {"HSE06": 0.9, "PBE0": 1.29, "r2SCAN": 0.0, "r2SCAN_in_the_large_cell": -0.01}, "below_conduction_band_in_HSE06_eV": 4.78}, {"transition": "(+1/0)", "above_valence_band_eV": {"HSE06": 0.88, "PBE0": 1.25, "r2SCAN": 0.28, "r2SCAN_in_the_large_cell": 0.29}, "below_conduction_band_in_HSE06_eV": 4.81}, {"transition": "(0/-1)", "above_valence_band_eV": {"HSE06": 2.88, "r2SCAN": 1.92}, "below_conduction_band_in_HSE06_eV": 2.81}, {"transition": "(-1/-2)", "above_valence_band_eV": {"HSE06": 2.07, "r2SCAN": 1.36}, "below_conduction_band_in_HSE06_eV": 3.62}], "parts_alone": {"Zr_Hf": {"stable_charges_in_HSE06": [0, -1], "charge_transition_levels": [{"transition": "(0/-1)", "above_valence_band_eV": {"HSE06": 5.58, "PBE0": 5.99, "r2SCAN": 4.71}, "below_conduction_band_in_HSE06_eV": 0.11}]}, "O_i": {"stable_charges_in_HSE06": [2, 1, 0, -2], "charge_transition_levels": [{"transition": "(+2/+1)", "above_valence_band_eV": {"HSE06": 0.89, "PBE0": 1.28, "r2SCAN": -0.01, "r2SCAN_in_the_large_cell": -0.01}, "below_conduction_band_in_HSE06_eV": 4.79}, {"transition": "(+1/0)", "above_valence_band_eV": {"HSE06": 0.91, "PBE0": 1.28, "r2SCAN": 0.31, "r2SCAN_in_the_large_cell": 0.32}, "below_conduction_band_in_HSE06_eV": 4.78}, {"transition": "(0/-2)", "above_valence_band_eV": {"HSE06": 2.48, "PBE0": 2.87, "r2SCAN": 1.65, "r2SCAN_in_the_large_cell": 1.66}, "below_conduction_band_in_HSE06_eV": 3.2}], "levels_of_metastable_charges_between": [{"transition": "(0/-1)", "above_valence_band_eV": {"HSE06": 2.88, "PBE0": 3.26, "r2SCAN": 1.93, "r2SCAN_in_the_large_cell": 1.95}, "below_conduction_band_in_HSE06_eV": 2.81}, {"transition": "(-1/-2)", "above_valence_band_eV": {"HSE06": 2.09, "PBE0": 2.47, "r2SCAN": 1.38, "r2SCAN_in_the_large_cell": 1.37}, "below_conduction_band_in_HSE06_eV": 3.6}]}}, "states": [{"method": "HSE06", "charge": 2, "stable_for_fermi_levels_eV": [0.0, 0.89], "net_spin_μB": 0, "structure": "One O lies between the sites, with 2 O at 1.42 to 1.44 Å and 2 Hf at 2.28 to 2.62 Å. One Zr lies on a 7-fold site of Hf, with 7 O at 2.04 to 2.43 Å. Those two atoms are 3.04 Å apart.", "energy_eV": {"HSE06": 10971.061}, "of_which_Kumagai_Oba_correction_eV": 0.336, "nearest_atoms": ["O -0.63 -1.12 -0.82", "Zr 0.63 1.12 0.82", "O -0.30 0.20 -1.24", "O -0.67 -1.99 -1.96", "O -0.58 -0.38 1.49", "O 1.27 2.53 2.17", "O -1.10 2.14 0.38", "O 2.12 -0.05 -0.28", "O 1.76 0.02 2.37", "O 1.68 2.60 -0.46", "Hf 1.35 -1.14 -1.96", "O -1.15 -3.11 0.49", "Hf -2.28 -1.52 1.18", "O -2.96 -0.02 -0.23", "O 1.76 -2.59 -0.49"], "next_state_found": {"method": "HSE06", "higher_by_eV": {"HSE06": 0.88}, "net_spin_μB": 2, "structure": "One Zr lies on a 7-fold site of Hf, with 8 O at 2.07 to 2.31 Å. One O lies between the sites, with 1 O at 1.33 Å, 1 Zr at 2.18 Å and 2 Hf at 2.67 to 2.85 Å. Those two atoms are 2.18 Å apart. Its largest moments, in μB, are 0.57 on O, 0.49 on O, 0.49 on O, 0.25 on O and 0.12 on O."}}, {"method": "HSE06", "charge": 1, "stable_for_fermi_levels_eV": null, "net_spin_μB": 1, "structure": "One Zr lies on a 7-fold site of Hf, with 8 O at 2.09 to 2.28 Å. One O lies between the sites, with 1 O at 1.36 Å, 1 Zr at 2.17 Å and 2 Hf at 2.59 to 2.77 Å. Those two atoms are 2.17 Å apart. Its largest moments, in μB, are 0.55 on O, 0.18 on O, 0.16 on O and 0.10 on O.", "energy_eV": {"HSE06": 10971.965}, "of_which_Kumagai_Oba_correction_eV": 0.089}, {"method": "HSE06", "charge": 0, "stable_for_fermi_levels_eV": [0.89, 2.47], "net_spin_μB": 0, "structure": "One Zr lies on a 7-fold site of Hf, with 8 O at 2.07 to 2.30 Å. One O lies 0.77 Å from a 3-fold site of O, with 1 O at 1.45 Å, 1 Zr at 2.18 Å and 2 Hf at 2.27 to 2.43 Å. Those two atoms are 2.18 Å apart.", "energy_eV": {"HSE06": 10972.845}, "of_which_Kumagai_Oba_correction_eV": 0, "nearest_atoms": ["O -1.04 0.30 0.09", "Zr 1.04 -0.30 -0.09", "O -0.40 1.33 -0.71", "O -0.05 -1.94 0.57", "O 0.26 -0.92 -1.96", "O 1.66 1.21 1.30", "O 2.59 -1.40 -1.08", "O 2.18 -1.31 1.53", "Hf -1.90 2.38 0.41", "O 2.17 1.28 -1.33", "Hf -1.44 0.16 -2.30", "O -2.96 1.27 -1.30", "O -2.55 -1.45 -1.12", "O -1.15 1.74 2.29", "O -2.93 -1.31 1.51", "O -3.46 1.21 1.33"]}, {"method": "HSE06", "charge": -1, "stable_for_fermi_levels_eV": null, "net_spin_μB": 1, "structure": "One O lies between the sites, with 5 O at 2.04 to 2.62 Å, 2 Hf at 2.10 to 2.19 Å and 1 Zr at 2.34 Å. One Zr lies on a 7-fold site of Hf, with 8 O at 2.05 to 2.37 Å. Those two atoms are 2.34 Å apart. Its largest moments, in μB, are 0.59 on O and 0.38 on O.", "energy_eV": {"HSE06": 10975.723}, "of_which_Kumagai_Oba_correction_eV": 0.085}, {"method": "HSE06", "charge": -2, "stable_for_fermi_levels_eV": [2.47, 5.69], "net_spin_μB": 0, "structure": "One O lies between the sites, with 1 Zr at 2.07 Å, 2 Hf at 2.11 to 2.17 Å and 6 O at 2.34 to 2.70 Å. One Zr lies 0.39 Å from a 7-fold site of Hf, with 8 O at 2.07 to 2.52 Å. Those two atoms are 2.07 Å apart. Of the host's other atoms, these have drawn together: Hf–O from 3.73 to 2.79 Å.", "energy_eV": {"HSE06": 10977.794}, "of_which_Kumagai_Oba_correction_eV": 0.334, "nearest_atoms": ["O 0.90 -0.20 -0.47", "Zr -0.90 0.20 0.47", "O -0.18 2.06 -0.10", "Hf 1.53 -2.14 0.06", "O 0.17 -1.36 1.41", "O -0.41 1.00 2.37", "O -1.86 -1.18 -0.88", "Hf 1.95 -0.10 -2.36", "O 1.06 -1.94 -2.09", "O -2.40 -1.21 1.77", "O -2.37 1.38 -1.12", "O -2.80 1.47 1.55", "O 2.79 1.44 -1.08", "O 3.28 -1.15 -0.85", "O 0.31 1.05 -2.79", "O 2.29 1.46 1.54"], "next_state_found": {"method": "HSE06", "higher_by_eV": {"HSE06": 0.03}, "net_spin_μB": 0, "structure": "One Zr lies on a 7-fold site of Hf, with 8 O at 2.05 to 2.38 Å. One O lies between the sites, with 2 Hf at 2.08 to 2.17 Å, 1 Zr at 2.11 Å and 6 O at 2.33 to 2.69 Å. Those two atoms are 2.11 Å apart. Of the host's other atoms, these have drawn together: Hf–O from 3.73 to 2.79 Å."}}, {"method": "HSE06", "charge": -3, "stable_for_fermi_levels_eV": null, "net_spin_μB": 1, "structure": "One O lies between the sites, with 3 Hf at 2.07 to 2.59 Å, 1 Zr at 2.26 Å and 4 O at 2.38 to 2.59 Å. One Zr lies on a 7-fold site of Hf, with 7 O at 2.06 to 2.37 Å. One O lies between the sites, with 3 Hf at 2.05 to 2.17 Å and 5 O at 2.38 to 2.58 Å. A 3-fold site of O is empty, 1.05 Å from the O, 2.20 Å from the Zr and 1.43 Å from the O. Its largest moments, in μB, are 0.54 on Zr.", "energy_eV": {"HSE06": 10983.642}, "of_which_Kumagai_Oba_correction_eV": 0.759}, {"method": "HSE06", "charge": -4, "stable_for_fermi_levels_eV": null, "net_spin_μB": 0, "structure": "One Zr lies on a 7-fold site of Hf, with 7 O at 2.03 to 2.45 Å. One O lies between the sites, with 3 Hf at 2.06 to 2.16 Å and 5 O at 2.37 to 2.58 Å. Those two atoms are 3.44 Å apart. Of the host's other atoms, these have drawn together: Hf–O from 3.73 to 2.73 Å.", "energy_eV": {"HSE06": 10989.727}, "of_which_Kumagai_Oba_correction_eV": 1.304}, {"method": "HSE06", "charge": -5, "stable_for_fermi_levels_eV": null, "net_spin_μB": 1, "structure": "One O lies between the sites, with 4 Hf at 2.09 to 2.73 Å, 1 Zr at 2.14 Å and 7 O at 2.41 to 2.63 Å. One O lies between the sites, with 3 Hf at 2.09 to 2.48 Å, 1 Zr at 2.26 Å and 4 O at 2.36 to 2.63 Å. One Zr lies 0.65 Å from a 7-fold site of Hf, with 7 O at 2.12 to 2.64 Å. A 3-fold site of O is empty, 1.34 Å from the O, 1.14 Å from the O and 1.60 Å from the Zr. Of the host's other atoms, these have drawn apart: Hf–O from 2.16 to 2.98 Å. Its largest moments, in μB, are 0.45 on Zr.", "energy_eV": {"HSE06": 10996.379}, "of_which_Kumagai_Oba_correction_eV": 1.948}, {"method": "HSE06", "charge": -6, "stable_for_fermi_levels_eV": null, "net_spin_μB": 0, "structure": "One O lies between the sites, with 3 Hf at 2.07 to 2.43 Å, 1 Zr at 2.12 Å and 7 O at 2.36 to 2.67 Å. One O lies between the sites, with 3 Hf at 2.08 to 2.67 Å, 1 Zr at 2.15 Å and 4 O at 2.38 to 2.70 Å. One Zr lies 0.84 Å from a 7-fold site of Hf, with 7 O at 2.09 to 2.76 Å. A 3-fold site of O is empty, 1.53 Å from the O, 1.04 Å from the O and 1.48 Å from the Zr. Of the host's other atoms, these have drawn together: O–Hf from 3.57 to 2.88 Å.", "energy_eV": {"HSE06": 11002.312}, "of_which_Kumagai_Oba_correction_eV": 2.82}], "search": {"charges_tried": [-6, -5, -4, -3, -2, -1, 0, 1, 2], "r2SCAN_relaxations_in_the_small_cell": 576, "r2SCAN_relaxations_in_the_main_cell": 73, "HSE06_relaxations": 45}, "host_crystal": {"lattice": "relaxed in r²SCAN", "primitive_cell_Å": ["5.1140 0.0000 -0.0063", "0.0000 5.1815 0.0000", "-0.8642 0.0000 5.2243"], "atoms_Å": ["Hf 0.8923 0.2168 1.5230", "Hf 3.3574 4.9648 3.6950", "Hf 3.7896 2.8075 1.0828", "Hf 0.4602 2.3740 4.1351", "O -0.1845 3.8465 2.7241", "O 4.4343 1.3350 2.4938", "O 4.0022 1.2557 5.1060", "O 0.2476 3.9258 0.1120", "O 1.6318 0.8613 3.4243", "O 2.6180 4.3202 1.7937", "O 2.1859 3.4521 4.4058", "O 2.0639 1.7294 0.8121"], "static_permittivity_in_r2SCAN_xx_yy_zz": [19.8, 18.3, 15.0], "supercells": {"small": {"atoms": 96, "nearest_image_Å": 10.6}, "main": {"atoms": 144, "nearest_image_Å": 12.4, "matrix": [[-1, 2, -1], [1, 2, 1], [2, -1, -1]], "k_point": [0.23, -0.23, -0.208]}, "large": {"atoms": 288, "nearest_image_Å": 15.9}}}, "notes_on_the_results": {"notes_with_values_in_HSE06_unless_they_name_another_method": ["In HSE06 the host traps a hole by itself, 0.10 eV from the band's edge, so a further one that a defect holds no more than 0.05 eV deeper isn't counted."]}, "run_times": ["search of many r²SCAN relaxations, four at a time, in the small cell, 13 runs (96 to 97 atoms): 1,734 to 7,215 s each on 16 vCPUs (AMD EPYC, Intel Xeon).", "r²SCAN relaxation, in the main cell, 74 runs: 79 to 472 s each on 8 vCPUs (AMD EPYC, Intel Xeon).", "HSE06 band edges, in the primitive cell (12 atoms): 17 s on 32 vCPUs (AMD EPYC).", "r²SCAN band edges, in the primitive cell, 2 runs (12 atoms): 8 to 42 s each on 32 vCPUs (AMD EPYC).", "HSE06 relaxation, in the main cell, 46 runs: 7 to 32 s each on one H100.", "r²SCAN relaxation, in the large cell: 94 s on 32 vCPUs (AMD EPYC).", "r²SCAN relaxation, in the large cell, 5 runs: 7 to 15 s each on one H100.", "PBE0 relaxation, in the main cell, 6 runs: 6 to 17 s each on one H100.", "PBE0 band edges, in the primitive cell (12 atoms): 15 s on 32 vCPUs (AMD EPYC)."]}